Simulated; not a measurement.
{"formula": "Sr2RuNbO6", "space_group": "I4/m", "property": "magnetic ordering temperature, exchange couplings and magnons", "method": {"name": "r²SCAN linear response, with a classical Monte Carlo", "program": "The DFT code and UppASD 6.0.2"}, "notes": ["These values belong to the calculated collinear order, which may well not be the real one, and another order would have others.", "The spins are turned slightly, with all the electrons free to relax, and the energy is mapped on E = −Σ J e·e over pairs of unit vectors, so a positive J favours parallel spins.", "The Curie–Weiss temperature is much rougher than an ordering temperature, and can have the wrong sign where couplings compete.", "A coupling's neighbours are the number of such pairs that an atom of its first site has, on average.", "The remaining notes are on the crystal's structure and ground state.", "Without a U, r²SCAN can turn an insulating oxide or halide with moments into a metal.", "r²SCAN can give a metal moments that are too large, or that the real one lacks, and can choose the wrong order."], "caution": "Some of these results are doubtful; see the notes after them.", "structure": {"cell": {"a": 5.59, "c": 8.038}, "sites": [["Sr", "4d", 0, 0.5, 0.25], ["Ru", "2a", 0, 0, 0], ["Nb", "2b", 0, 0, 0.5], ["O", "4e", 0, 0, 0.2535], ["O", "8h", 0.2185, 0.2851, 0]], "relaxed_in": "r²SCAN", "starting_structure": "a calculated one, made by putting other elements into a structure from the Materials Project or the Crystallography Open Database and relaxing it with the learned potential PET-OMat"}, "values": {"curie_temperature_K": 322, "mean_field_temperature_K": 416, "curie_weiss_temperature_K": 416, "model_keeps_the_order": true, "magnon_bandwidth_meV": 338, "spin_wave_stiffness_meV_Å2": 1030, "exchange_stiffness_pJ_per_m": 3.3, "mean_spins_with_what_they_induce_μB": {"Ru": 1.0}, "chief_couplings": [{"pair": "Ru–Ru", "distance_Å": 5.59, "neighbours": 4, "J_meV": 13.7}, {"pair": "Ru–Ru", "distance_Å": 5.64, "neighbours": 8, "J_meV": 7.0}, {"pair": "Ru–Ru", "distance_Å": 7.91, "neighbours": 4, "J_meV": 1.0}, {"pair": "Ru–Ru", "distance_Å": 8.04, "neighbours": 2, "J_meV": 1.4}, {"pair": "Ru–Ru", "distance_Å": 9.71, "neighbours": 16, "J_meV": -0.8}, {"pair": "Ru–Ru", "distance_Å": 9.79, "neighbours": 8, "J_meV": -0.5}]}, "ground_state": {"method": "r²SCAN", "program": "dft", "energy_above_hull_meV_per_atom": 7, "magnetic_order": "ferromagnetic"}, "notes_on_the_results": {"notes": ["An oxide or a halide without a gap is often a false metal, whose couplings can be far from the real crystal's.", "In this calculation it is a metal.", "All of one atom's couplings add up to: Ru +107 meV. The model fades them out between 12 and 24 Å, and each sum is of the faded ones, though the chief couplings are given whole.", "In the model this order is stable against every small turn, so no spiral, canting or other order lies lower.", "Moments this small change their size as they turn, which the model leaves out, so the temperatures may be wrong by a factor of two or more.", "The magnons are from linear spin-wave theory without anisotropy. Their stiffness is the geometric mean of three principal values that run from 790 to 1200 meV Å². The higher magnons would be broadened by the electrons' spin flips. The model holds these small moments at a fixed size, so its magnons may be far off.", "The response is on a k-mesh of 729 points, with a smearing of 0.1 eV.", "A metal's distant couplings converge slowly. In our test on 142 metals of up to 16 atoms, by the force theorem, a k-mesh 1.5 times as fine, with the couplings faded out by 36 Å, changed the mean-field temperature by a median 1%. It changed those stiffnesses and magnon speeds that we would give as values by a median 3%, and one in ten by over 14%, and it reversed the order's stability against small turns in 9 of the metals.", "The remaining notes are on the crystal's structure and ground state.", "The Ru ions lie on a symmetry axis and, by a rough count from the net moment, may have their d level partly filled. Uniform strains that split it led to no clearly lower state, but no run started from a Jahn–Teller distortion that alternates from ion to ion. So r²SCAN could have missed a gap that needs such a distortion, or an order of the orbitals or charges.", "The ground state leaves out spin–orbit coupling, which is strong on Ru, and can change or remove the moments, and with them the order and any gap."]}, "run_times": {"this_property": ["r²SCAN single point (10 atoms, 5×5×5 k-mesh, spin-polarised, light settings): 9 s on 4 vCPUs (AMD EPYC).", "r²SCAN single point with exchange couplings (10 atoms, 9×9×9 k-mesh, spin-polarised): 6.5 min on 4 vCPUs (Intel Xeon).", "UppASD, classical Heisenberg Monte Carlo temperature scan with the model's ground state and spin waves (1 spin and 228 couplings per cell, supercells of some thousands of spins): 3.3 min on 2 vCPUs (AMD EPYC).", "Together these used 33 vCPU-minutes."]}}